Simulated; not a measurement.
{"series": "Exchange of hydroxide, oxide or water for C₃H₄O₄, to give B(III) with 1 × malonate, at a net charge of q", "what_changes": "the net charge q, by protons", "about": "These values are gathered from the members' own records, and the series may have further members that aren't given here. A pair of members is compared in the methods that have both. The methods disagree on it if two put it in opposite orders, each by more than any stated margin, and it's otherwise too close to tell if one is within that margin. Signs are counted likewise. A percentage is null where the mean size is within the margin. Agreement between methods doesn't show that they're right.", "quantities": [{"quantity": "log₁₀ K of exchange, with 12 outer waters", "methods_and_checks": ["Single points in def2-TZVPD and SMD water, with any CCSD(T) in a local approximation (DLPNO) and near its basis limit, on B3LYP-D4's structures and vibrations of the lowest forms that a learned potential proposed, at 25 °C. Any CCSD(T) has ωB97M-V's outer waters. All methods share their arrangements, which scatter by about 6 kJ/mol a solute, so small differences between members may be chance. We found too few measured constants of this sort to check it. As a rough guide, this is the check of our binding constants. Against 553 binding constants that were measured, or follow from measured constants, ωB97M-V's values with 12 outer waters were 2.5 powers of ten off on average (50% of their mean size), with a mean error of +1.8."], "members": [{"member": "q = 0", "note": "[B(OH)₃] + C₃H₄O₄ ⇌ [B(C₃H₃O₄)(OH)₂(H₂O)].", "ωB97M-V": -3.2, "PBE0-D3(BJ)": -4.4, "r²SCAN-D4": -3.5, "CCSD(T)": -3.8}, {"member": "q = −1", "note": "[B(OH)₄]⁻ + C₃H₄O₄ ⇌ [B(C₃H₂O₄)(OH)₂]⁻ + 2 H₂O.", "ωB97M-V": 7.6, "PBE0-D3(BJ)": 7.2, "r²SCAN-D4": 6.1, "CCSD(T)": 8.0}], "agreement": {"margin": 0.5, "all methods": {"on_each_member's_sign": {"agree": 2, "disagree": 0}, "on_each_pair's_order": {"agree": 1, "disagree": 0}}, "PBE0-D3(BJ) against ωB97M-V": {"on_each_member's_sign": {"agree": 2, "disagree": 0}, "on_each_pair's_order": {"agree": 1, "disagree": 0}, "mean_difference": -0.8, "mean_absolute_difference_as_percent_of_the_mean_size": 14.8, "mean_absolute_difference_in_changes_between_members_as_percent_of_their_mean_size": 7.4}, "r²SCAN-D4 against ωB97M-V": {"on_each_member's_sign": {"agree": 2, "disagree": 0}, "on_each_pair's_order": {"agree": 1, "disagree": 0}, "mean_difference": -0.9, "mean_absolute_difference_as_percent_of_the_mean_size": 16.7, "mean_absolute_difference_in_changes_between_members_as_percent_of_their_mean_size": 11.1}, "CCSD(T) against ωB97M-V": {"on_each_member's_sign": {"agree": 2, "disagree": 0}, "on_each_pair's_order": {"agree": 1, "disagree": 0}, "mean_difference": -0.1, "mean_absolute_difference_as_percent_of_the_mean_size": 9.3, "mean_absolute_difference_in_changes_between_members_as_percent_of_their_mean_size": 9.3}}}, {"quantity": "log₁₀ K of exchange, with no outer waters", "methods_and_checks": ["Single points in def2-TZVPD and SMD water, with any CCSD(T) in a local approximation (DLPNO) and near its basis limit, on B3LYP-D4's structures and vibrations of the lowest forms that a learned potential proposed, at 25 °C. Each species' form was chosen by ωB97M-V, allowing for outer waters, and so needn't be its lowest without them, or in another method. We found too few measured constants of this sort to check it. As a rough guide, this is the check of our binding constants. Against 553 binding constants that were measured, or follow from measured constants, ωB97M-V's values with no outer waters were 9.3 powers of ten off on average (185% of their mean size), with a mean error of +9.3."], "members": [{"member": "q = 0", "note": "[B(OH)₃] + C₃H₄O₄ ⇌ [B(C₃H₃O₄)(OH)₂(H₂O)].", "ωB97M-V": -8.6, "PBE0-D3(BJ)": -8.4, "r²SCAN-D4": -7.7, "LC-ωPBE-D3(BJ)": -8.6, "CCSD(T)": -9.2}, {"member": "q = −1", "note": "[B(OH)₄]⁻ + C₃H₄O₄ ⇌ [B(C₃H₂O₄)(OH)₂]⁻ + 2 H₂O.", "ωB97M-V": 11.7, "PBE0-D3(BJ)": 12.2, "r²SCAN-D4": 11.9, "LC-ωPBE-D3(BJ)": 12.4, "CCSD(T)": 12.1}], "agreement": {"margin": 0.5, "all methods": {"on_each_member's_sign": {"agree": 2, "disagree": 0}, "on_each_pair's_order": {"agree": 1, "disagree": 0}}, "PBE0-D3(BJ) against ωB97M-V": {"on_each_member's_sign": {"agree": 2, "disagree": 0}, "on_each_pair's_order": {"agree": 1, "disagree": 0}, "mean_difference": 0.35, "mean_absolute_difference_as_percent_of_the_mean_size": 3.4, "mean_absolute_difference_in_changes_between_members_as_percent_of_their_mean_size": 1.5}, "r²SCAN-D4 against ωB97M-V": {"on_each_member's_sign": {"agree": 2, "disagree": 0}, "on_each_pair's_order": {"agree": 1, "disagree": 0}, "mean_difference": 0.55, "mean_absolute_difference_as_percent_of_the_mean_size": 5.4, "mean_absolute_difference_in_changes_between_members_as_percent_of_their_mean_size": 3.4}, "LC-ωPBE-D3(BJ) against ωB97M-V": {"on_each_member's_sign": {"agree": 2, "disagree": 0}, "on_each_pair's_order": {"agree": 1, "disagree": 0}, "mean_difference": 0.35, "mean_absolute_difference_as_percent_of_the_mean_size": 3.4, "mean_absolute_difference_in_changes_between_members_as_percent_of_their_mean_size": 3.4}, "CCSD(T) against ωB97M-V": {"on_each_member's_sign": {"agree": 2, "disagree": 0}, "on_each_pair's_order": {"agree": 1, "disagree": 0}, "mean_difference": -0.1, "mean_absolute_difference_as_percent_of_the_mean_size": 4.9, "mean_absolute_difference_in_changes_between_members_as_percent_of_their_mean_size": 4.9}}}, {"quantity": "the product's shortest bond from the centre to that ligand, in Å", "methods_and_checks": ["B3LYP-D4 in C-PCM water, with no outer waters. Each species' form was chosen by ωB97M-V, allowing for outer waters, and so needn't be its lowest without them, or in another method."], "members": [{"member": "q = 0", "note": "In [B(C₃H₃O₄)(OH)₂(H₂O)].", "B3LYP-D4": 1.49}, {"member": "q = −1", "note": "In [B(C₃H₂O₄)(OH)₂]⁻.", "B3LYP-D4": 1.517}]}]}